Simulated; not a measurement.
{"formula": "BiAlTeO6", "space_group": "P312", "property": "Seebeck coefficient against doping and temperature", "of": {"carriers": "electrons"}, "method": {"name": "Boltzmann equation at a constant relaxation time, on r²SCAN's bands with spin–orbit coupling", "program": "The DFT code and BoltzTraP2 26.3.1", "known_error": "In our only tests with gaps over 1 eV in r²SCAN, on three oxides and TiCoSb, whose gaps reach 2.2 eV, it fell short of all 14 measured coefficients, typically by a third."}, "notes": ["BoltzTraP2 interpolated the bands from 176 k-points that symmetry leaves distinct, and misses further points near the edges by about 2 meV.", "Each mass is that of one parabolic band with as many electrons and the same conductivity or Seebeck coefficient.", "The values without an axis are for grains of all orientations side by side.", "While one sign of carrier conducts, the coefficient depends on how the relaxation time changes with energy, and not on its length. The second set of values has scattering in proportion to the density of states, which in doped crystals missed measurements by more, nearly always falling short, and sometimes had the wrong sign.", "Doping only moves the Fermi level in the static crystal's bands, which is crude at 10²¹ per cm³. Phonon drag and polarons are left out, and whether the crystal can be so doped or so heated isn't calculated.", "The remaining notes are on the crystal's structure and ground state.", "With spin–orbit coupling a gap in r²SCAN is usually too narrow, so it needn't be nearer the real one than the gap without."], "structure": {"cell": {"a": 5.078, "c": 5.019}, "sites": [["Bi", "1a", 0, 0, 0], ["Al", "1d", "1/3", "2/3", 0.5], ["Te", "1f", "2/3", "1/3", 0.5], ["O", "6l", 0.0024, 0.3749, 0.2893]], "relaxed_in": "r²SCAN", "starting_structure": "a calculated one from the Open Quantum Materials Database"}, "values": {"net_doping_per_cm3": [1e+18, 1e+19, 1e+20, 1e+21], "seebeck_coefficient_microvolt_per_K": {"300 K": [-458, -265, -114, -40], "600 K": [-574, -378, -199, -76], "900 K": [-644, -447, -258, -105]}, "seebeck_coefficient_with_scattering_by_density_of_states_microvolt_per_K": {"300 K": [-395, -204, -53, -4], "600 K": [-491, -295, -119, -23], "900 K": [-554, -357, -171, -43]}, "seebeck_coefficient_by_axis_microvolt_per_K": {"a": {"300 K": [-457, -264, -113, -38], "600 K": [-572, -376, -197, -71], "900 K": [-640, -442, -253, -99]}, "c": {"300 K": [-459, -267, -116, -44], "600 K": [-577, -381, -203, -82], "900 K": [-650, -452, -264, -113]}}, "conductivity_over_relaxation_time_1e18_per_ohm_m_s": {"300 K": [0.037, 0.37, 3.5, 27], "600 K": [0.034, 0.34, 3.2, 26], "900 K": [0.031, 0.31, 3.0, 24]}, "conductivity_over_relaxation_time_by_axis_1e18_per_ohm_m_s": {"a": {"300 K": [0.034, 0.34, 3.1, 23], "600 K": [0.031, 0.3, 2.9, 22], "900 K": [0.027, 0.27, 2.6, 20]}, "c": {"300 K": [0.044, 0.44, 4.1, 34], "600 K": [0.041, 0.41, 3.9, 33], "900 K": [0.037, 0.37, 3.6, 31]}}, "fermi_level_above_the_conduction_band_bottom_eV": {"300 K": [-0.07, -0.01, 0.09, 0.31], "600 K": [-0.21, -0.08, 0.06, 0.3], "900 K": [-0.37, -0.19, 0.0, 0.28]}, "conductivity_mass_in_electron_masses": {"300 K": [0.75, 0.76, 0.81, 1.0], "600 K": [0.83, 0.83, 0.87, 1.1], "900 K": [0.92, 0.92, 0.95, 1.2]}, "seebeck_mass_in_electron_masses": {"300 K": [0.76, 0.77, 0.91, 1.4], "600 K": [0.93, 0.94, 1.0, 1.3], "900 K": [1.1, 1.1, 1.1, 1.3]}, "highest_power_factor_over_relaxation_time_1e10_W_per_m_K2_s": {"300 K": 5.0, "600 K": 16, "900 K": 28}, "doping_at_that_power_factor_per_cm3": {"300 K": 3e+20, "600 K": 5e+20, "900 K": 6e+20}, "seebeck_coefficient_at_that_power_factor_microvolt_per_K": {"300 K": -77, "600 K": -110, "900 K": -138}, "with_a_coefficient_of_at_least_100_microvolt_per_K": {"highest_power_factor_over_relaxation_time_1e10_W_per_m_K2_s": {"300 K": 4.7}, "doping_at_that_power_factor_per_cm3": {"300 K": 1e+20}, "seebeck_coefficient_at_that_power_factor_microvolt_per_K": {"300 K": -101}}, "gap_of_these_bands_eV": 2.51}, "ground_state": {"method": "r²SCAN", "program": "dft", "energy_above_hull_meV_per_atom": 0, "magnetic_order": "none"}, "notes_on_the_results": {"notes": ["The bands have a gap of 2.51 eV, against a gap of 3.11 eV without spin–orbit coupling.", "Within 0.3 eV of their bottom, the conduction bands have minima at a point near k = (0.33, 0.33, 0.24) (2 valleys, in one spin–orbit branch), at a point near k = (0.02, 0.02, 0.5) (one valley, in one spin–orbit branch, 0.11 eV higher) and at A (one valley, in one spin–orbit branch, 0.13 eV higher). Here k is in the reciprocal axes of the conventional cell. Valleys with a barrier of under 15 meV between them count as one. Where the coupling parts the spins, a valley that is named for a point may lie beside it.", "The highest power factor is sought among the dopings of 10¹⁷ to 10²¹ per cm³ that give the coefficient the carriers' own sign, and leave the Fermi level within 0.5 eV of the gap. At 300 K its coefficient is under 100 μV/K in size, so the carriers' own conduction of heat would leave a poor thermoelectric.", "The remaining notes are on the crystal's structure and ground state.", "Without spin–orbit coupling, a wide gap in r²SCAN of an oxide of Bi is typically within about 10% of the measured edge of absorption."]}, "run_times": {"this_property": ["r²SCAN+SOC single point with band energies, 3 runs (9 atoms, 96 k-points): from 8 s (bands at 24 k-points) to 16 s (bands at 111 k-points) on 16 vCPUs (AMD EPYC), summing to 34 s.", "BoltzTraP2, band interpolation and Boltzmann transport (9 atoms, 6 bands, 176 irreducible k-points): 9 s on 4 vCPUs (AMD EPYC).", "BoltzTraP2, band interpolation and search for valleys (9 atoms, 6 bands, 176 irreducible k-points): 4 s on 4 vCPUs (AMD EPYC).", "Together these used 9.9 vCPU-minutes."]}}